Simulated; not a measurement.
{"property": "capture of carriers at a defect's level", "host": "wurtzite GaN", "formula": "GaN", "space_group": "P6_3mc", "defect": "As on a site of N next to an interstitial N", "symbol": "As_N–N_i", "level": "(+2/+1)", "method": "Every value is calculated by DFT, and not measured, in our plane-wave PAW DFT code. Each is under its method's name: the screened hybrid HSE06; DD-r²SCAN, which is r²SCAN with a share of 1/ε∞ = 0.184 of unscreened exact exchange; the middle-range hybrid HISS; or plain r²SCAN, whose gap is too narrow. The cell has 156 sites, on r²SCAN's lattice, with one mean-value k-point and smooth cutoffs centred on 480 eV (HSE06 and HISS) and 510 eV (DD-r²SCAN and r²SCAN). Each charge's start came from a search of many sites, shapes and spins in r²SCAN and HSE06, on an earlier build, or from further HSE06 relaxations that bettered it. HSE06 relaxed those starts. To find two states that a downhill path joins, one charge's structure is then given the other charge and relaxed. Each method relaxed both states at those spins, and followed each along the line through the minima, with closed shells kept unpolarised. Lower electronic states were searched for at both minima's structures, and not at the other points. The points take a looser SCF tolerance than the default, which moved a test's energy by under 0.2 meV. Where the carrier leaves its orbital on the defect, the difference of the two curves is extended as a straight line. Levels have Kumagai and Oba's correction (Phys. Rev. B 89, 195205), and count from that method's own band edges. The ions beyond the cell are added, as a second vibration that a point charge displaces, to the relaxation energies, Huang–Rhys factors, light, barriers and cross-sections. Cross-sections follow Alkauskas, Yan and Van de Walle (Phys. Rev. B 90, 075202), on each method's anharmonic curves. All take HSE06's electron–phonon coupling with the bands within 26 meV of the edge, uncorrected for the cell's charge, and a point charge's Sommerfeld factor at HSE06's harmonic mean mass. That analysis is by our own code. There is no spin–orbit coupling, dispersion term, vibrational entropy or narrowing of the gap by vibrations.", "lab_check": {"result": "This kind missed most of the marks that were set before it was compared with measurements. Only its levels passed. The figures are HSE06's, mostly for Si, Ge and GaN, and no gate oxide or silicon nitride was checked.", "levels": "Passed in HSE06 and DD-r²SCAN, and missed in the other two. 55 of 57 were found, and missed by 0.13 eV on average (10% of the gap), and by up to 0.67. DD-r²SCAN's missed by 0.13, HISS's by 0.18 and r²SCAN's by 0.28. Differences within a host missed by 0.14 eV, which is 90% of their mean size, though those over 0.2 eV had the right sign in 93% of pairs. The only three in oxides (Ga₂O₃ and ZnO) were all about 0.4 eV too shallow (34 to 71% of their depth). HSE06's gaps of GaN and AlN are 8% too narrow, and the other hybrids' 5 to 16% too wide. Oxides' gaps may be further off.", "relaxation_energies": "Missed. 20 were too large by 0.17 eV on average (53% of the measured mean), as an offset and not a factor, and the other hybrids' were larger still. In GaN about 0.07 eV of that comes from how the measured ones are defined. Changes within a host were good to 28%, and those over 0.1 eV had the right sign in 96% of pairs. Ten phonon energies were 37% too low, largely as they leave out the ions beyond the cell.", "light": "Missed. All 16 energies were too low, by 0.45 eV on average (17%; DD-r²SCAN's missed by 12% and HISS's by 11%) and by up to 1.3 in ZnO, though changes over 0.2 eV within a host all had the right sign. Ten widths in GaN were within 11% on average, but their order was unreliable.", "cross_sections": "Missed badly. 30 of 44 got a value. The 16 that release under three times their relaxation energy were off by a median factor of 10, and by up to 10⁵. The other 14 were off by a median factor of about 6,000, and by up to 10¹⁰ or more, nearly all too low, as were all 7 at attractive centres.", "barriers": "Missed. The cross-sections' own had a value for only 11, which missed by 0.02 eV on average, or as much as their size. Of the 16 classical barriers on the curves, 8 were under 0.1 eV, and the rest were 0.12 to 2.3 eV. So a high barrier or a small cross-section here doesn't show that the real capture is slow."}, "known_error": "A random sample, of 69 levels of 25 defects, was repeated in HSE06 in a cell about twice as large, at one k-point. In gaps over 2 eV the levels moved by 0.3% of the gap on average, the relaxation energies by 1.5% of their mean and the barriers by 5% of theirs. In narrower gaps those were 1.3%, 7% and 27%, the last mostly in a few cases. Cross-sections typically moved under twofold, but at worst by over 10⁵ (in Ge). By the later, fuller set of those repeats, about one in nine distances between the minima, and one in seven Huang–Rhys factors, moved by 10% or more. Searching 26 crossings in all coordinates changed their barriers by about 20% of their mean, and lowered 5 by over 0.1 eV. In a small cell, VASP's HSE06 repeated 172 sums of the two relaxation energies to 0.3% of their mean in the wider gaps, and to 0.5% in the narrower. In one more it ended in another electronic state, and was 55% higher. A barrier that rests on an extended curve is rough. Searching 61 defects again, with three times the random moves, found a lower state at 7 of their 183 stable charges (4%).", "definitions": "Q is the mass-weighted distance along the straight line from the higher charge's minimum (x = 0) to the lower's (x = 1). A charge's relaxation energy is its energy at the other's structure above its own minimum. Its phonon energy is from the cell's curvature along Q about that minimum, and its Huang–Rhys factor counts the phonons in its relaxation. A barrier on the curves is the least classical energy at which the two states meet, with the carrier at its band's edge. Tunnelling or a crossing off the line can make a real activation energy far lower, and a repulsive centre's field adds to it. Marcus's is (released − λ)²/4λ, for the mean relaxation energy λ, where the two are within twofold. A capture is inverted if it releases more than the final charge's relaxation energy. Light's energies are vertical ones, between the level and that band's edge. They're given where they lie in the gap and both charges keep the carrier on the defect, and don't show that it glows. A width is at half height, for a Gaussian. It takes one vibration along the line for all those in the cell, and so is narrower than they would give wherever soft and stiff ones both take part. A cross-section is for direct capture by many phonons alone, into one final structure, and is the coefficient over √(3kT/m), with the density-of-states mass. It leaves out capture through excited or hydrogen-like states, other vibrations, Auger capture and light, so a real one can be far larger. The carrier is taken to be in its band, though many oxides trap holes by themselves. A host's atom between the sites, with an empty site beside it, has sometimes just swung aside by about 1 Å, with its bonds whole. A small v is a vacancy.", "notes_with_values_in_HSE06_unless_they_name_another_method": ["Some of these results are doubtful; see the notes after them."], "band_gap_eV": {"HSE06": 3.21, "DD-r²SCAN": 3.69, "HISS": 4.06, "r²SCAN": 2.36}, "level_above_valence_band_eV": {"HSE06": 0.88, "DD-r²SCAN": 0.89, "HISS": 0.98, "r²SCAN": 0.35}, "distance_between_the_minima_u½Å": {"HSE06": 7.22, "DD-r²SCAN": 7.11, "HISS": 7.26, "r²SCAN": 7.02}, "longest_move_of_an_atom_Å": {"HSE06": 1.13, "DD-r²SCAN": 1.12, "HISS": 1.12, "r²SCAN": 1.13}, "part_of_each_relaxation_energy_from_ions_beyond_the_cell_eV": 0.14, "states": [{"charge": 2, "net_spin_μB": 1, "structure_in_HSE06": "One As lies 0.35 Å from a 4-fold site of N, with 1 N at 1.96 Å and 4 Ga at 2.33 to 2.59 Å. One N lies between the sites, with 1 N at 1.33 Å, 1 Ga at 1.90 Å and 1 As at 1.96 Å. Those two atoms are 1.96 Å apart. Of the host's other atoms, these have drawn apart: N–Ga from 1.95 to 2.92 Å.", "relaxation_is_a_rough_one_from_an_extended_curve_in": "r²SCAN", "relaxation_energy_eV": {"HSE06": 1.19, "DD-r²SCAN": 1.06, "HISS": 1.24, "r²SCAN": 0.89}, "phonon_energy_meV": {"HSE06": 54, "DD-r²SCAN": 53, "HISS": 57, "r²SCAN": 50}, "Huang_Rhys_factor": {"HSE06": 21.0, "DD-r²SCAN": 19.0, "HISS": 21.0, "r²SCAN": 16.0}}, {"charge": 1, "net_spin_μB": 2, "structure_in_HSE06": "One As lies on a 4-fold site of N, with 4 Ga at 2.24 to 2.29 Å. One N lies 0.64 Å from a 4-fold site of N, with 1 N at 1.25 Å and 2 Ga at 1.95 to 1.98 Å. Those two atoms are 3.33 Å apart. Of the host's other atoms, these have drawn apart: N–Ga from 1.95 to 2.79 Å and N–Ga from 1.95 to 2.57 Å.", "relaxation_energy_eV": {"HSE06": 1.74, "DD-r²SCAN": 1.84, "HISS": 2.09, "r²SCAN": 1.55}, "phonon_energy_meV": {"HSE06": 53, "DD-r²SCAN": 54, "HISS": 54, "r²SCAN": 54}, "Huang_Rhys_factor": {"HSE06": 31.0, "DD-r²SCAN": 33.0, "HISS": 38.0, "r²SCAN": 28.0}}], "electron_capture": {"reaction": "As_N–N_i(+2) + e⁻ → As_N–N_i(+1)", "centre": "attractive", "energy_released_eV": {"HSE06": 2.34, "DD-r²SCAN": 2.8, "HISS": 3.07, "r²SCAN": 2.02}, "Marcus's_barrier_eV": {"HSE06": 0.13, "DD-r²SCAN": 0.32, "HISS": 0.3, "r²SCAN": 0.13}, "emitted_light_eV": {"HSE06": 0.6, "DD-r²SCAN": 0.96, "HISS": 0.98, "r²SCAN": 0.47}, "its_width_at_0_K_eV": {"HSE06": 0.36, "DD-r²SCAN": 0.36, "HISS": 0.38, "r²SCAN": 0.34}, "doubts_on_the_cross_section": "With the coupling at As_N–N_i(+2) instead, HSE06 gives 1.3e-18 cm². An attractive centre often captures much faster through its hydrogen-like states.", "direct_multiphonon_cross_section_at_300_K_cm²": {"HSE06": 3.9e-15, "DD-r²SCAN": 1.6e-17, "HISS": 1.8e-17, "r²SCAN": 1.4e-14}, "its_range_among_the_hybrids_in_decades": 2.4, "in_HSE06": {"coupling_eV_per_u½Å": 0.024, "coupling_taken_at": "As_N–N_i(+1)", "Sommerfeld_factor_at_300_K": 15.0, "coefficient_at_300_K_cm³_per_s": 1e-07, "cross_section_cm²": {"150 K": 5.5e-15, "450 K": 4.4e-15}, "its_activation_energy_near_300_K_eV": 0.0}}, "hole_capture": {"reaction": "As_N–N_i(+1) + h⁺ → As_N–N_i(+2)", "centre": "repulsive", "energy_released_eV": {"HSE06": 0.88, "DD-r²SCAN": 0.89, "HISS": 0.98, "r²SCAN": 0.35}, "barrier_rests_on_an_extended_curve_in": "DD-r²SCAN, HISS and r²SCAN", "Marcus's_barrier_eV": {"HSE06": 0.06, "DD-r²SCAN": 0.05, "HISS": 0.07, "r²SCAN": 0.16}, "absorbed_light_that_frees_the_carrier_eV": {"HSE06": 2.61, "DD-r²SCAN": 2.73, "HISS": 3.08, "r²SCAN": 1.9}, "direct_multiphonon_cross_section_at_300_K_cm²": {"HSE06": 1.3e-18, "DD-r²SCAN": 2.3e-18, "HISS": 2.7e-18, "r²SCAN": 3.8e-23}, "its_range_among_the_hybrids_in_decades": 0.3, "in_HSE06": {"coupling_eV_per_u½Å": 0.0096, "coupling_taken_at": "As_N–N_i(+2)", "Sommerfeld_factor_at_300_K": 0.0056, "coefficient_at_300_K_cm³_per_s": 1.3e-11, "cross_section_cm²": {"150 K": 6.1e-21, "450 K": 9.3e-18}, "its_activation_energy_near_300_K_eV": 0.15}}, "agreement_between_methods": {"the_level_lies": {"in the gap's lower half": "HSE06, DD-r²SCAN, HISS and r²SCAN"}, "the_lower_barrier_on_the_curves_is": {"the hole's": "HSE06, DD-r²SCAN and HISS", "the electron's": "r²SCAN"}, "the_electron's_capture_is": {"inverted": "HSE06, DD-r²SCAN, HISS and r²SCAN"}, "the_hole's_capture_is": {"not inverted": "HSE06, DD-r²SCAN, HISS and r²SCAN"}, "range_of_λ_among_the_hybrids_as_percent_of_its_mean": 14}, "atoms_in_HSE06": {"orbital_that_takes_the_carrier": "By Löwdin's projections at x = 0.5 and one k-point, which can make like atoms differ, it has 39% on N1 (mostly p) and 26% on N2 (mostly p), and 2% on the half of the atoms that is furthest from the defect.", "bonds_and_near_distances_that_change_most_Å_from_+2_to_+1": ["As1–N1 1.958 → 3.327", "Ga6–N1 2.800 → 1.977", "N2–Ga6 2.022 → 2.568", "Ga4–N1 2.337 → 2.689", "Ga5–As1 2.593 → 2.289", "Ga4–As1 2.385 → 2.244"], "columns": "atom | place at x = 0, in Å from the defect's middle | move to x = 1, in Å | moments at x = 0 and 1, in μB | Bader charges likewise", "nearest_atoms": ["As1 | -0.34 -0.20 -0.90 | -0.17 -0.08 -0.26 | 0.05 0.02 | -0.39 -1.03", "N1 | 0.34 0.20 0.90 | 0.28 0.68 0.86 | 0.49 0.72 | -0.72 -0.67", "N2 | 1.47 0.84 1.14 | 0.16 -0.34 -0.01 | 0.20 0.71 | -0.96 -0.68", "Ga1 | -0.90 -0.52 2.15 | 0.08 0.12 -0.02 | 0.02 0.07 | 1.70 1.71", "Ga2 | -0.53 -2.46 -0.42 | 0.03 0.04 -0.02 | 0.02 0.00 | 1.52 1.50", "Ga3 | -2.40 0.77 -0.41 | 0.03 0.01 -0.01 | 0.02 0.01 | 1.53 1.51", "Ga4 | 1.73 0.99 -0.80 | -0.28 -0.23 0.01 | 0.01 0.07 | 1.57 1.49", "Ga5 | -0.44 -0.26 -3.49 | -0.05 -0.04 0.04 | 0.00 0.00 | 1.58 1.52", "Ga6 | 1.14 2.61 2.06 | -0.12 0.15 0.12 | 0.04 0.06 | 1.69 1.70", "N3 | -2.10 0.63 -3.77 | -0.03 0.02 -0.09 | 0.00 0.00 | -1.66 -1.68"]}, "curves_in_HSE06": {"columns": "x | Q in u½Å | the cell's energy in eV above its own minimum, of As_N–N_i(+2) | of As_N–N_i(+1). Brackets mark a point that the curve leaves out, as one charge's electrons are changing their state there or before it, and a dash one that wasn't obtained.", "points": ["-0.32 | -2.30 | 2.666 | (5.189)", "-0.25 | -1.81 | 1.454 | 3.891", "-0.17 | -1.26 | 0.634 | 2.846", "-0.10 | -0.70 | 0.180 | 2.126", "0.00 | 0.00 | 0.000 | 1.593", "0.10 | 0.72 | 0.156 | 1.408", "0.20 | 1.44 | 0.552 | 1.514", "0.30 | 2.17 | 1.049 | 1.781", "0.40 | 2.89 | 1.475 | 2.029", "0.50 | 3.61 | 1.696 | 2.080", "0.60 | 4.33 | 1.676 | 1.820", "0.70 | 5.06 | 1.466 | 1.291", "0.80 | 5.78 | 1.196 | 0.674", "0.90 | 6.50 | 1.016 | 0.187", "1.00 | 7.22 | 1.042 | 0.000", "1.09 | 7.86 | (1.313) | 0.157", "1.17 | 8.47 | (1.825) | 0.597", "1.27 | 9.14 | – | 1.386", "1.37 | 9.87 | – | 2.575"]}, "host_crystal": {"primitive_cell_Å": ["3.1839 0.0000 0.0000", "-1.5920 2.7574 0.0000", "0.0000 0.0000 5.1846"], "supercell_matrix": [[3, -1, 1], [-2, -3, 2], [1, -2, -2]], "nearest_image_Å": 12.6, "means_over_directions_in_r²SCAN": {"optical_permittivity": 5.43, "static_permittivity": 9.95, "mean_longitudinal_optical_phonon_meV": 91}, "masses_of_one_band_and_valley_in_HSE06": {"electron": {"density_of_states": 0.2, "harmonic_mean": 0.2}, "hole": {"density_of_states": 1.4, "harmonic_mean": 0.51}}}, "notes_on_the_results": {"notes_with_values_in_HSE06_unless_they_name_another_method": ["As_N–N_i(+2) is never the lowest charge if another defect of the same atoms counts at +3 (a negative U), by at least 0.34 eV: +3 and +1 are equal at 1.07 eV from the valence band's edge.", "This As_N–N_i(+1) lies 0.15 eV above the lowest that was found at that charge, and so is metastable. The level between the two charges' lowest states is at 0.73 eV from the valence band's edge.", "At the other charge's structure As_N–N_i(+1) has a lower electronic state than the one whose values are given: by 0.46 eV in r²SCAN (net spin 0 μB).", "In HSE06, DD-r²SCAN, HISS and r²SCAN a curve has a hump between the minima, so the straight line is a poor path, and its barriers, phonon energies and cross-sections may be far off.", "In DD-r²SCAN and HISS the carrier changes its orbital on the defect between the minima. The curves keep to one orbital, so barriers beyond that change are less sure.", "In HISS the carrier moves to other atoms on the way to the conduction band, and the curves follow it. Its first orbital might give a lower barrier."]}, "run_times": ["HSE06 relaxation and search for lower electronic states in our DFT code, 4 runs (157 atoms): 22 to 35 s each on one H100.", "HSE06 in our DFT code: both charges' relaxations, the points of both curves, and the searches for lower electronic states (157 atoms): 300 s on one H100.", "HSE06 relaxation of the perfect supercell, and band edges in the primitive cell, in our DFT code (156 atoms): 19 s on one H200.", "HSE06 electron–phonon couplings with the band edges in our DFT code (157 atoms): 155 s on one H100.", "DD-r²SCAN in our DFT code: both charges' relaxations, the points of both curves, and the searches for lower electronic states (157 atoms): 395 s on one H100.", "DD-r²SCAN relaxation of the perfect supercell, and band edges in the primitive cell, in our DFT code (156 atoms): 17 s on one H200.", "HISS in our DFT code: both charges' relaxations, the points of both curves, and the searches for lower electronic states (157 atoms): 380 s on one H100.", "HISS relaxation of the perfect supercell, and band edges in the primitive cell, in our DFT code (156 atoms): 28 s on one H200.", "r²SCAN in our DFT code: both charges' relaxations, the points of both curves, and the searches for lower electronic states (157 atoms): 2,208 s on 32 vCPUs (AMD EPYC 9755).", "r²SCAN relaxation of the perfect supercell, and band edges in the primitive cell, in our DFT code (156 atoms): 12 s on one H200."]}